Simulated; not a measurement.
{"series": "on α-cristobalite SiO₂(101) with 4.9 single silanols per nm²: first MI₄ binds at O–H and loses I as HI; and in this step NH₃ replaces the grafted group's I with NH₂, releasing HI", "what_changes": "the central atom M", "about": "These values are gathered from the members' own records, and the series may have further members that aren't given here. A pair of members is compared in the methods that have both. The methods disagree on it if two put it in opposite orders, each by more than any stated margin, and it's otherwise too close to tell if one is within that margin. Signs are counted likewise. A percentage is null where the mean size is within the margin. Agreement between methods doesn't show that they're right.", "quantities": [{"quantity": "the barrier from the lowest earlier minimum on the surface to the saddle, in eV", "methods_and_checks": [{"for": ["Ge", "Si", "Ti"], "about": "Plane-wave PAW DFT on slabs in VASP 6.6.1, with no zero-point terms. A learned potential proposed the structures, r²SCAN+rVV10 converged them, and any other method is a single point on those. This sort of step missed our check against measurements. Against 4 measured apparent activation energies, of silanes with silica's OH and of water with Al–CH₃, with zero-point terms added, r²SCAN+rVV10 was off by 0.27 eV on average (31% of their mean size), and too low in 2. On the same structures the error was 0.26 eV (30%) in HSE06-D3(BJ), 0.28 eV (33%) in rev-vdW-DF2, 0.48 eV (56%) in RPBE. Of 5 differences over 0.3 eV between those cases, r²SCAN+rVV10 had the right sign in 3, and was off by 0.45 eV (55%) on average. One reference was measured in supercritical CO₂, and one is our slope through two measured rates. No barrier of a metal precursor, or on a nitride, was checked. As a rough test of energies, one molecule's ligand exchanges in r²SCAN+rVV10 released this share of a whole cycle's measured heat, which includes the film's condensation: 72% for Al₂O₃. These checks, and any counts of repeated searches, are from calculations in our DFT code, another code. On our DFT code's structures for 81 cases, VASP's barriers and energies differed from that code's by a mean 0.016 eV in r²SCAN+rVV10 (1.4% of their mean size), by 0.009 eV or less in HSE06-D3(BJ) and RPBE (under 1%), and by 0.031 eV in rev-vdW-DF2 (3%). In the 38 quickest of 64 cases that were repeated whole, r²SCAN+rVV10's values differed by a median 0.013 eV (1%). But three of those searches ended with another path or site, and had values up to fourfold, or 1.5 eV, apart. RPBE has no dispersion term, so can put a state that dispersion binds, as it does a large adsorbed molecule, far too high. The methods' agreement is therefore also counted without it. A value “on a cluster” is a hybrid's on the slab, corrected to the named method on a cluster that is cut from it, and so isn't independent of that hybrid's."}, {"for": ["Zr"], "about": "Plane-wave PAW DFT on slabs in VASP 6.6.1, with no zero-point terms. A learned potential proposed the structures, r²SCAN+rVV10 converged them, and any other method is a single point on those. This sort of step missed our check against measurements. Against 4 measured apparent activation energies, of silanes with silica's OH and of water with Al–CH₃, with zero-point terms added, r²SCAN+rVV10 was off by 0.27 eV on average (31% of their mean size), and too low in 2. On the same structures the error was 0.26 eV (30%) in HSE06-D3(BJ), 0.28 eV (33%) in rev-vdW-DF2, 0.48 eV (56%) in RPBE. Of 5 differences over 0.3 eV between those cases, r²SCAN+rVV10 had the right sign in 3, and was off by 0.45 eV (55%) on average. One reference was measured in supercritical CO₂, and one is our slope through two measured rates. No barrier of a metal precursor, or on a nitride, was checked. As a rough test of energies, one molecule's ligand exchanges in r²SCAN+rVV10 released this share of a whole cycle's measured heat, which includes the film's condensation: 72% for Al₂O₃. These checks, and any counts of repeated searches, are from calculations in our DFT code, another code. On our DFT code's structures for 81 cases, VASP's barriers and energies differed from that code's by a mean 0.016 eV in r²SCAN+rVV10 (1.4% of their mean size), by 0.009 eV or less in HSE06-D3(BJ) and RPBE (under 1%), and by 0.031 eV in rev-vdW-DF2 (3%). In the 38 quickest of 64 cases that were repeated whole, r²SCAN+rVV10's values differed by a median 0.013 eV (1%). But three of those searches ended with another path or site, and had values up to fourfold, or 1.5 eV, apart. RPBE has no dispersion term, so can put a state that dispersion binds, as it does a large adsorbed molecule, far too high. The methods' agreement is therefore also counted without it."}], "members": [{"member": "Ge", "r²SCAN+rVV10": 0.74, "CCSD(T) on a cluster": 0.78, "HSE06-D3(BJ)": 0.77, "rev-vdW-DF2": 0.79, "RPBE": 0.9, "ωB97M-V on a cluster": 0.81}, {"member": "Si", "note": "Its value was withheld."}, {"member": "Ti", "r²SCAN+rVV10": 1.59, "CCSD(T) on a cluster": 1.8, "HSE06-D3(BJ)": 1.63, "rev-vdW-DF2": 1.48, "RPBE": 1.41, "ωB97M-V on a cluster": 1.77}, {"member": "Zr", "r²SCAN+rVV10": 1.84, "HSE06-D3(BJ)": 1.88, "rev-vdW-DF2": 1.73, "RPBE": 1.79}], "agreement": {"margin": 0.03, "all methods but CCSD(T) on a cluster and RPBE and ωB97M-V on a cluster": {"on_each_member's_sign": {"agree": 3, "disagree": 0}, "on_each_pair's_order": {"agree": 3, "disagree": 0}}, "all methods": {"on_each_member's_sign": {"agree": 3, "disagree": 0}, "on_each_pair's_order": {"agree": 3, "disagree": 0}}, "HSE06-D3(BJ) against r²SCAN+rVV10": {"on_each_member's_sign": {"agree": 3, "disagree": 0}, "on_each_pair's_order": {"agree": 3, "disagree": 0}, "mean_difference": 0.0367, "mean_absolute_difference_as_percent_of_the_mean_size": 2.6, "mean_absolute_difference_in_changes_between_members_as_percent_of_their_mean_size": 0.9}, "rev-vdW-DF2 against r²SCAN+rVV10": {"on_each_member's_sign": {"agree": 3, "disagree": 0}, "on_each_pair's_order": {"agree": 3, "disagree": 0}, "mean_difference": -0.0567, "mean_absolute_difference_as_percent_of_the_mean_size": 6.5, "mean_absolute_difference_in_changes_between_members_as_percent_of_their_mean_size": 14.5}, "RPBE against r²SCAN+rVV10": {"on_each_member's_sign": {"agree": 3, "disagree": 0}, "on_each_pair's_order": {"agree": 3, "disagree": 0}, "mean_difference": -0.0233, "mean_absolute_difference_as_percent_of_the_mean_size": 9.4, "mean_absolute_difference_in_changes_between_members_as_percent_of_their_mean_size": 30.9}, "CCSD(T) on a cluster against r²SCAN+rVV10": {"on_each_member's_sign": {"agree": 2, "disagree": 0}, "on_each_pair's_order": {"agree": 1, "disagree": 0}, "mean_difference": 0.125, "mean_absolute_difference_as_percent_of_the_mean_size": 10.7, "mean_absolute_difference_in_changes_between_members_as_percent_of_their_mean_size": 20.0}, "ωB97M-V on a cluster against r²SCAN+rVV10": {"on_each_member's_sign": {"agree": 2, "disagree": 0}, "on_each_pair's_order": {"agree": 1, "disagree": 0}, "mean_difference": 0.125, "mean_absolute_difference_as_percent_of_the_mean_size": 10.7, "mean_absolute_difference_in_changes_between_members_as_percent_of_their_mean_size": 12.9}}}, {"quantity": "the largest rise on the whole way from the reactants to the products, any desorption included, in eV", "methods_and_checks": [{"for": ["Ge", "Si", "Ti"], "about": "Plane-wave PAW DFT on slabs in VASP 6.6.1, with no zero-point terms. A learned potential proposed the structures, r²SCAN+rVV10 converged them, and any other method is a single point on those. This sort of step missed our check against measurements. Against 4 measured apparent activation energies, of silanes with silica's OH and of water with Al–CH₃, with zero-point terms added, r²SCAN+rVV10 was off by 0.27 eV on average (31% of their mean size), and too low in 2. On the same structures the error was 0.26 eV (30%) in HSE06-D3(BJ), 0.28 eV (33%) in rev-vdW-DF2, 0.48 eV (56%) in RPBE. Of 5 differences over 0.3 eV between those cases, r²SCAN+rVV10 had the right sign in 3, and was off by 0.45 eV (55%) on average. One reference was measured in supercritical CO₂, and one is our slope through two measured rates. No barrier of a metal precursor, or on a nitride, was checked. As a rough test of energies, one molecule's ligand exchanges in r²SCAN+rVV10 released this share of a whole cycle's measured heat, which includes the film's condensation: 72% for Al₂O₃. These checks, and any counts of repeated searches, are from calculations in our DFT code, another code. On our DFT code's structures for 81 cases, VASP's barriers and energies differed from that code's by a mean 0.016 eV in r²SCAN+rVV10 (1.4% of their mean size), by 0.009 eV or less in HSE06-D3(BJ) and RPBE (under 1%), and by 0.031 eV in rev-vdW-DF2 (3%). In the 38 quickest of 64 cases that were repeated whole, r²SCAN+rVV10's values differed by a median 0.013 eV (1%). But three of those searches ended with another path or site, and had values up to fourfold, or 1.5 eV, apart. RPBE has no dispersion term, so can put a state that dispersion binds, as it does a large adsorbed molecule, far too high. The methods' agreement is therefore also counted without it. A value “on a cluster” is a hybrid's on the slab, corrected to the named method on a cluster that is cut from it, and so isn't independent of that hybrid's."}, {"for": ["Zr"], "about": "Plane-wave PAW DFT on slabs in VASP 6.6.1, with no zero-point terms. A learned potential proposed the structures, r²SCAN+rVV10 converged them, and any other method is a single point on those. This sort of step missed our check against measurements. Against 4 measured apparent activation energies, of silanes with silica's OH and of water with Al–CH₃, with zero-point terms added, r²SCAN+rVV10 was off by 0.27 eV on average (31% of their mean size), and too low in 2. On the same structures the error was 0.26 eV (30%) in HSE06-D3(BJ), 0.28 eV (33%) in rev-vdW-DF2, 0.48 eV (56%) in RPBE. Of 5 differences over 0.3 eV between those cases, r²SCAN+rVV10 had the right sign in 3, and was off by 0.45 eV (55%) on average. One reference was measured in supercritical CO₂, and one is our slope through two measured rates. No barrier of a metal precursor, or on a nitride, was checked. As a rough test of energies, one molecule's ligand exchanges in r²SCAN+rVV10 released this share of a whole cycle's measured heat, which includes the film's condensation: 72% for Al₂O₃. These checks, and any counts of repeated searches, are from calculations in our DFT code, another code. On our DFT code's structures for 81 cases, VASP's barriers and energies differed from that code's by a mean 0.016 eV in r²SCAN+rVV10 (1.4% of their mean size), by 0.009 eV or less in HSE06-D3(BJ) and RPBE (under 1%), and by 0.031 eV in rev-vdW-DF2 (3%). In the 38 quickest of 64 cases that were repeated whole, r²SCAN+rVV10's values differed by a median 0.013 eV (1%). But three of those searches ended with another path or site, and had values up to fourfold, or 1.5 eV, apart. RPBE has no dispersion term, so can put a state that dispersion binds, as it does a large adsorbed molecule, far too high. The methods' agreement is therefore also counted without it."}], "members": [{"member": "Ge", "r²SCAN+rVV10": 1.15, "CCSD(T) on a cluster": 1.08, "HSE06-D3(BJ)": 1.26, "rev-vdW-DF2": 1.17, "RPBE": 0.9, "ωB97M-V on a cluster": 1.14}, {"member": "Si", "note": "Its value was withheld."}, {"member": "Ti", "r²SCAN+rVV10": 1.85, "CCSD(T) on a cluster": 1.84, "HSE06-D3(BJ)": 1.93, "rev-vdW-DF2": 1.71, "RPBE": 1.41, "ωB97M-V on a cluster": 1.83}, {"member": "Zr", "r²SCAN+rVV10": 2.12, "HSE06-D3(BJ)": 2.16, "rev-vdW-DF2": 2.0, "RPBE": 1.79}], "agreement": {"margin": 0.03, "all methods but CCSD(T) on a cluster and RPBE and ωB97M-V on a cluster": {"on_each_member's_sign": {"agree": 3, "disagree": 0}, "on_each_pair's_order": {"agree": 3, "disagree": 0}}, "all methods": {"on_each_member's_sign": {"agree": 3, "disagree": 0}, "on_each_pair's_order": {"agree": 3, "disagree": 0}}, "HSE06-D3(BJ) against r²SCAN+rVV10": {"on_each_member's_sign": {"agree": 3, "disagree": 0}, "on_each_pair's_order": {"agree": 3, "disagree": 0}, "mean_difference": 0.0767, "mean_absolute_difference_as_percent_of_the_mean_size": 4.5, "mean_absolute_difference_in_changes_between_members_as_percent_of_their_mean_size": 7.2}, "rev-vdW-DF2 against r²SCAN+rVV10": {"on_each_member's_sign": {"agree": 3, "disagree": 0}, "on_each_pair's_order": {"agree": 3, "disagree": 0}, "mean_difference": -0.08, "mean_absolute_difference_as_percent_of_the_mean_size": 5.5, "mean_absolute_difference_in_changes_between_members_as_percent_of_their_mean_size": 16.5}, "RPBE against r²SCAN+rVV10": {"on_each_member's_sign": {"agree": 3, "disagree": 0}, "on_each_pair's_order": {"agree": 3, "disagree": 0}, "mean_difference": -0.34, "mean_absolute_difference_as_percent_of_the_mean_size": 19.9, "mean_absolute_difference_in_changes_between_members_as_percent_of_their_mean_size": 19.6}, "CCSD(T) on a cluster against r²SCAN+rVV10": {"on_each_member's_sign": {"agree": 2, "disagree": 0}, "on_each_pair's_order": {"agree": 1, "disagree": 0}, "mean_difference": -0.04, "mean_absolute_difference_as_percent_of_the_mean_size": 2.7, "mean_absolute_difference_in_changes_between_members_as_percent_of_their_mean_size": 8.6}, "ωB97M-V on a cluster against r²SCAN+rVV10": {"on_each_member's_sign": {"agree": 2, "disagree": 0}, "on_each_pair's_order": {"agree": 1, "disagree": 0}, "mean_difference": -0.015, "mean_absolute_difference_as_percent_of_the_mean_size": 1.0, "mean_absolute_difference_in_changes_between_members_as_percent_of_their_mean_size": 1.4}}}, {"quantity": "the saddle's energy from the gas, in eV", "methods_and_checks": [{"for": ["Ge", "Si", "Ti"], "about": "Plane-wave PAW DFT on slabs in VASP 6.6.1, with no zero-point terms. A learned potential proposed the structures, r²SCAN+rVV10 converged them, and any other method is a single point on those. This sort of step missed our check against measurements. Against 4 measured apparent activation energies, of silanes with silica's OH and of water with Al–CH₃, with zero-point terms added, r²SCAN+rVV10 was off by 0.27 eV on average (31% of their mean size), and too low in 2. On the same structures the error was 0.26 eV (30%) in HSE06-D3(BJ), 0.28 eV (33%) in rev-vdW-DF2, 0.48 eV (56%) in RPBE. Of 5 differences over 0.3 eV between those cases, r²SCAN+rVV10 had the right sign in 3, and was off by 0.45 eV (55%) on average. One reference was measured in supercritical CO₂, and one is our slope through two measured rates. No barrier of a metal precursor, or on a nitride, was checked. As a rough test of energies, one molecule's ligand exchanges in r²SCAN+rVV10 released this share of a whole cycle's measured heat, which includes the film's condensation: 72% for Al₂O₃. These checks, and any counts of repeated searches, are from calculations in our DFT code, another code. On our DFT code's structures for 81 cases, VASP's barriers and energies differed from that code's by a mean 0.016 eV in r²SCAN+rVV10 (1.4% of their mean size), by 0.009 eV or less in HSE06-D3(BJ) and RPBE (under 1%), and by 0.031 eV in rev-vdW-DF2 (3%). In the 38 quickest of 64 cases that were repeated whole, r²SCAN+rVV10's values differed by a median 0.013 eV (1%). But three of those searches ended with another path or site, and had values up to fourfold, or 1.5 eV, apart. RPBE has no dispersion term, so can put a state that dispersion binds, as it does a large adsorbed molecule, far too high. The methods' agreement is therefore also counted without it. A value “on a cluster” is a hybrid's on the slab, corrected to the named method on a cluster that is cut from it, and so isn't independent of that hybrid's."}, {"for": ["Zr"], "about": "Plane-wave PAW DFT on slabs in VASP 6.6.1, with no zero-point terms. A learned potential proposed the structures, r²SCAN+rVV10 converged them, and any other method is a single point on those. This sort of step missed our check against measurements. Against 4 measured apparent activation energies, of silanes with silica's OH and of water with Al–CH₃, with zero-point terms added, r²SCAN+rVV10 was off by 0.27 eV on average (31% of their mean size), and too low in 2. On the same structures the error was 0.26 eV (30%) in HSE06-D3(BJ), 0.28 eV (33%) in rev-vdW-DF2, 0.48 eV (56%) in RPBE. Of 5 differences over 0.3 eV between those cases, r²SCAN+rVV10 had the right sign in 3, and was off by 0.45 eV (55%) on average. One reference was measured in supercritical CO₂, and one is our slope through two measured rates. No barrier of a metal precursor, or on a nitride, was checked. As a rough test of energies, one molecule's ligand exchanges in r²SCAN+rVV10 released this share of a whole cycle's measured heat, which includes the film's condensation: 72% for Al₂O₃. These checks, and any counts of repeated searches, are from calculations in our DFT code, another code. On our DFT code's structures for 81 cases, VASP's barriers and energies differed from that code's by a mean 0.016 eV in r²SCAN+rVV10 (1.4% of their mean size), by 0.009 eV or less in HSE06-D3(BJ) and RPBE (under 1%), and by 0.031 eV in rev-vdW-DF2 (3%). In the 38 quickest of 64 cases that were repeated whole, r²SCAN+rVV10's values differed by a median 0.013 eV (1%). But three of those searches ended with another path or site, and had values up to fourfold, or 1.5 eV, apart. RPBE has no dispersion term, so can put a state that dispersion binds, as it does a large adsorbed molecule, far too high. The methods' agreement is therefore also counted without it."}], "members": [{"member": "Ge", "r²SCAN+rVV10": 0.01, "CCSD(T) on a cluster": 0.14, "HSE06-D3(BJ)": 0.06, "rev-vdW-DF2": 0.08, "RPBE": 0.55, "ωB97M-V on a cluster": 0.15}, {"member": "Si", "r²SCAN+rVV10": -0.08, "CCSD(T) on a cluster": -0.04, "HSE06-D3(BJ)": -0.07, "rev-vdW-DF2": -0.04, "RPBE": 0.4, "ωB97M-V on a cluster": -0.09}, {"member": "Ti", "r²SCAN+rVV10": 0.37, "CCSD(T) on a cluster": 0.61, "HSE06-D3(BJ)": 0.4, "rev-vdW-DF2": 0.41, "RPBE": 0.9, "ωB97M-V on a cluster": 0.5}, {"member": "Zr", "r²SCAN+rVV10": 0.65, "HSE06-D3(BJ)": 0.74, "rev-vdW-DF2": 0.62, "RPBE": 1.1}], "agreement": {"margin": 0.03, "all methods but CCSD(T) on a cluster and RPBE and ωB97M-V on a cluster": {"on_each_member's_sign": {"agree": 3, "disagree": 0, "too_close_to_tell": 1}, "on_each_pair's_order": {"agree": 6, "disagree": 0}}, "all methods": {"on_each_member's_sign": {"agree": 2, "disagree": 1, "too_close_to_tell": 1}, "on_each_pair's_order": {"agree": 6, "disagree": 0}}, "HSE06-D3(BJ) against r²SCAN+rVV10": {"on_each_member's_sign": {"agree": 3, "disagree": 0, "too_close_to_tell": 1}, "on_each_pair's_order": {"agree": 6, "disagree": 0}, "mean_difference": 0.045, "mean_absolute_difference_as_percent_of_the_mean_size": 16.2, "mean_absolute_difference_in_changes_between_members_as_percent_of_their_mean_size": 10.2}, "rev-vdW-DF2 against r²SCAN+rVV10": {"on_each_member's_sign": {"agree": 3, "disagree": 0, "too_close_to_tell": 1}, "on_each_pair's_order": {"agree": 6, "disagree": 0}, "mean_difference": 0.03, "mean_absolute_difference_as_percent_of_the_mean_size": 16.2, "mean_absolute_difference_in_changes_between_members_as_percent_of_their_mean_size": 11.8}, "RPBE against r²SCAN+rVV10": {"on_each_member's_sign": {"agree": 2, "disagree": 1, "too_close_to_tell": 1}, "on_each_pair's_order": {"agree": 6, "disagree": 0}, "mean_difference": 0.5, "mean_absolute_difference_as_percent_of_the_mean_size": 180.2, "mean_absolute_difference_in_changes_between_members_as_percent_of_their_mean_size": 12.5}, "CCSD(T) on a cluster against r²SCAN+rVV10": {"on_each_member's_sign": {"agree": 2, "disagree": 0, "too_close_to_tell": 1}, "on_each_pair's_order": {"agree": 3, "disagree": 0}, "mean_difference": 0.137, "mean_absolute_difference_as_percent_of_the_mean_size": 89.1, "mean_absolute_difference_in_changes_between_members_as_percent_of_their_mean_size": 44.4}, "ωB97M-V on a cluster against r²SCAN+rVV10": {"on_each_member's_sign": {"agree": 2, "disagree": 0, "too_close_to_tell": 1}, "on_each_pair's_order": {"agree": 3, "disagree": 0}, "mean_difference": 0.0867, "mean_absolute_difference_as_percent_of_the_mean_size": 60.9, "mean_absolute_difference_in_changes_between_members_as_percent_of_their_mean_size": 33.3}}}, {"quantity": "the adsorption energy, in eV", "methods_and_checks": [{"for": ["Ge", "Si", "Ti"], "about": "Plane-wave PAW DFT on slabs in VASP 6.6.1, with no zero-point terms. A learned potential proposed the structures, r²SCAN+rVV10 converged them, and any other method is a single point on those. This sort of step missed our check against measurements. Against 4 measured apparent activation energies, of silanes with silica's OH and of water with Al–CH₃, with zero-point terms added, r²SCAN+rVV10 was off by 0.27 eV on average (31% of their mean size), and too low in 2. On the same structures the error was 0.26 eV (30%) in HSE06-D3(BJ), 0.28 eV (33%) in rev-vdW-DF2, 0.48 eV (56%) in RPBE. Of 5 differences over 0.3 eV between those cases, r²SCAN+rVV10 had the right sign in 3, and was off by 0.45 eV (55%) on average. One reference was measured in supercritical CO₂, and one is our slope through two measured rates. No barrier of a metal precursor, or on a nitride, was checked. As a rough test of energies, one molecule's ligand exchanges in r²SCAN+rVV10 released this share of a whole cycle's measured heat, which includes the film's condensation: 72% for Al₂O₃. These checks, and any counts of repeated searches, are from calculations in our DFT code, another code. On our DFT code's structures for 81 cases, VASP's barriers and energies differed from that code's by a mean 0.016 eV in r²SCAN+rVV10 (1.4% of their mean size), by 0.009 eV or less in HSE06-D3(BJ) and RPBE (under 1%), and by 0.031 eV in rev-vdW-DF2 (3%). In the 38 quickest of 64 cases that were repeated whole, r²SCAN+rVV10's values differed by a median 0.013 eV (1%). But three of those searches ended with another path or site, and had values up to fourfold, or 1.5 eV, apart. RPBE has no dispersion term, so can put a state that dispersion binds, as it does a large adsorbed molecule, far too high. The methods' agreement is therefore also counted without it. A value “on a cluster” is a hybrid's on the slab, corrected to the named method on a cluster that is cut from it, and so isn't independent of that hybrid's."}, {"for": ["Zr"], "about": "Plane-wave PAW DFT on slabs in VASP 6.6.1, with no zero-point terms. A learned potential proposed the structures, r²SCAN+rVV10 converged them, and any other method is a single point on those. This sort of step missed our check against measurements. Against 4 measured apparent activation energies, of silanes with silica's OH and of water with Al–CH₃, with zero-point terms added, r²SCAN+rVV10 was off by 0.27 eV on average (31% of their mean size), and too low in 2. On the same structures the error was 0.26 eV (30%) in HSE06-D3(BJ), 0.28 eV (33%) in rev-vdW-DF2, 0.48 eV (56%) in RPBE. Of 5 differences over 0.3 eV between those cases, r²SCAN+rVV10 had the right sign in 3, and was off by 0.45 eV (55%) on average. One reference was measured in supercritical CO₂, and one is our slope through two measured rates. No barrier of a metal precursor, or on a nitride, was checked. As a rough test of energies, one molecule's ligand exchanges in r²SCAN+rVV10 released this share of a whole cycle's measured heat, which includes the film's condensation: 72% for Al₂O₃. These checks, and any counts of repeated searches, are from calculations in our DFT code, another code. On our DFT code's structures for 81 cases, VASP's barriers and energies differed from that code's by a mean 0.016 eV in r²SCAN+rVV10 (1.4% of their mean size), by 0.009 eV or less in HSE06-D3(BJ) and RPBE (under 1%), and by 0.031 eV in rev-vdW-DF2 (3%). In the 38 quickest of 64 cases that were repeated whole, r²SCAN+rVV10's values differed by a median 0.013 eV (1%). But three of those searches ended with another path or site, and had values up to fourfold, or 1.5 eV, apart. RPBE has no dispersion term, so can put a state that dispersion binds, as it does a large adsorbed molecule, far too high. The methods' agreement is therefore also counted without it."}], "members": [{"member": "Ge", "r²SCAN+rVV10": -0.73, "CCSD(T) on a cluster": -0.64, "HSE06-D3(BJ)": -0.7, "rev-vdW-DF2": -0.71, "RPBE": -0.36, "ωB97M-V on a cluster": -0.66}, {"member": "Si", "r²SCAN+rVV10": -0.75, "CCSD(T) on a cluster": -0.65, "HSE06-D3(BJ)": -0.74, "rev-vdW-DF2": -0.71, "RPBE": -0.18, "ωB97M-V on a cluster": -0.69}, {"member": "Ti", "r²SCAN+rVV10": -1.22, "CCSD(T) on a cluster": -1.19, "HSE06-D3(BJ)": -1.24, "rev-vdW-DF2": -1.07, "RPBE": -0.5, "ωB97M-V on a cluster": -1.27}, {"member": "Zr", "r²SCAN+rVV10": -1.18, "HSE06-D3(BJ)": -1.14, "rev-vdW-DF2": -1.1, "RPBE": -0.69}], "agreement": {"margin": 0.03, "all methods but CCSD(T) on a cluster and RPBE and ωB97M-V on a cluster": {"on_each_member's_sign": {"agree": 4, "disagree": 0}, "on_each_pair's_order": {"agree": 4, "disagree": 0, "too_close_to_tell": 2}}, "all methods": {"on_each_member's_sign": {"agree": 4, "disagree": 0}, "on_each_pair's_order": {"agree": 4, "disagree": 2}}, "HSE06-D3(BJ) against r²SCAN+rVV10": {"on_each_member's_sign": {"agree": 4, "disagree": 0}, "on_each_pair's_order": {"agree": 5, "disagree": 0, "too_close_to_tell": 1}, "mean_difference": 0.015, "mean_absolute_difference_as_percent_of_the_mean_size": 2.6, "mean_absolute_difference_in_changes_between_members_as_percent_of_their_mean_size": 10.5}, "rev-vdW-DF2 against r²SCAN+rVV10": {"on_each_member's_sign": {"agree": 4, "disagree": 0}, "on_each_pair's_order": {"agree": 4, "disagree": 0, "too_close_to_tell": 2}, "mean_difference": 0.0725, "mean_absolute_difference_as_percent_of_the_mean_size": 7.5, "mean_absolute_difference_in_changes_between_members_as_percent_of_their_mean_size": 22.6}, "RPBE against r²SCAN+rVV10": {"on_each_member's_sign": {"agree": 4, "disagree": 0}, "on_each_pair's_order": {"agree": 4, "disagree": 1, "too_close_to_tell": 1}, "mean_difference": 0.537, "mean_absolute_difference_as_percent_of_the_mean_size": 55.4, "mean_absolute_difference_in_changes_between_members_as_percent_of_their_mean_size": 59.5}, "CCSD(T) on a cluster against r²SCAN+rVV10": {"on_each_member's_sign": {"agree": 3, "disagree": 0}, "on_each_pair's_order": {"agree": 2, "disagree": 0, "too_close_to_tell": 1}, "mean_difference": 0.0733, "mean_absolute_difference_as_percent_of_the_mean_size": 8.1, "mean_absolute_difference_in_changes_between_members_as_percent_of_their_mean_size": 14.3}, "ωB97M-V on a cluster against r²SCAN+rVV10": {"on_each_member's_sign": {"agree": 3, "disagree": 0}, "on_each_pair's_order": {"agree": 2, "disagree": 0, "too_close_to_tell": 1}, "mean_difference": 0.0267, "mean_absolute_difference_as_percent_of_the_mean_size": 6.7, "mean_absolute_difference_in_changes_between_members_as_percent_of_their_mean_size": 24.5}}}, {"quantity": "the reaction energy, in eV", "methods_and_checks": [{"for": ["Ge", "Si", "Ti"], "about": "Plane-wave PAW DFT on slabs in VASP 6.6.1, with no zero-point terms. A learned potential proposed the structures, r²SCAN+rVV10 converged them, and any other method is a single point on those. This sort of step missed our check against measurements. Against 4 measured apparent activation energies, of silanes with silica's OH and of water with Al–CH₃, with zero-point terms added, r²SCAN+rVV10 was off by 0.27 eV on average (31% of their mean size), and too low in 2. On the same structures the error was 0.26 eV (30%) in HSE06-D3(BJ), 0.28 eV (33%) in rev-vdW-DF2, 0.48 eV (56%) in RPBE. Of 5 differences over 0.3 eV between those cases, r²SCAN+rVV10 had the right sign in 3, and was off by 0.45 eV (55%) on average. One reference was measured in supercritical CO₂, and one is our slope through two measured rates. No barrier of a metal precursor, or on a nitride, was checked. As a rough test of energies, one molecule's ligand exchanges in r²SCAN+rVV10 released this share of a whole cycle's measured heat, which includes the film's condensation: 72% for Al₂O₃. These checks, and any counts of repeated searches, are from calculations in our DFT code, another code. On our DFT code's structures for 81 cases, VASP's barriers and energies differed from that code's by a mean 0.016 eV in r²SCAN+rVV10 (1.4% of their mean size), by 0.009 eV or less in HSE06-D3(BJ) and RPBE (under 1%), and by 0.031 eV in rev-vdW-DF2 (3%). In the 38 quickest of 64 cases that were repeated whole, r²SCAN+rVV10's values differed by a median 0.013 eV (1%). But three of those searches ended with another path or site, and had values up to fourfold, or 1.5 eV, apart. RPBE has no dispersion term, so can put a state that dispersion binds, as it does a large adsorbed molecule, far too high. The methods' agreement is therefore also counted without it. A value “on a cluster” is a hybrid's on the slab, corrected to the named method on a cluster that is cut from it, and so isn't independent of that hybrid's."}, {"for": ["Zr"], "about": "Plane-wave PAW DFT on slabs in VASP 6.6.1, with no zero-point terms. A learned potential proposed the structures, r²SCAN+rVV10 converged them, and any other method is a single point on those. This sort of step missed our check against measurements. Against 4 measured apparent activation energies, of silanes with silica's OH and of water with Al–CH₃, with zero-point terms added, r²SCAN+rVV10 was off by 0.27 eV on average (31% of their mean size), and too low in 2. On the same structures the error was 0.26 eV (30%) in HSE06-D3(BJ), 0.28 eV (33%) in rev-vdW-DF2, 0.48 eV (56%) in RPBE. Of 5 differences over 0.3 eV between those cases, r²SCAN+rVV10 had the right sign in 3, and was off by 0.45 eV (55%) on average. One reference was measured in supercritical CO₂, and one is our slope through two measured rates. No barrier of a metal precursor, or on a nitride, was checked. As a rough test of energies, one molecule's ligand exchanges in r²SCAN+rVV10 released this share of a whole cycle's measured heat, which includes the film's condensation: 72% for Al₂O₃. These checks, and any counts of repeated searches, are from calculations in our DFT code, another code. On our DFT code's structures for 81 cases, VASP's barriers and energies differed from that code's by a mean 0.016 eV in r²SCAN+rVV10 (1.4% of their mean size), by 0.009 eV or less in HSE06-D3(BJ) and RPBE (under 1%), and by 0.031 eV in rev-vdW-DF2 (3%). In the 38 quickest of 64 cases that were repeated whole, r²SCAN+rVV10's values differed by a median 0.013 eV (1%). But three of those searches ended with another path or site, and had values up to fourfold, or 1.5 eV, apart. RPBE has no dispersion term, so can put a state that dispersion binds, as it does a large adsorbed molecule, far too high. The methods' agreement is therefore also counted without it."}], "members": [{"member": "Ge", "r²SCAN+rVV10": 0.42, "CCSD(T) on a cluster": 0.44, "HSE06-D3(BJ)": 0.56, "rev-vdW-DF2": 0.46, "RPBE": 0.49, "ωB97M-V on a cluster": 0.48}, {"member": "Si", "r²SCAN+rVV10": -0.19, "HSE06-D3(BJ)": -0.04, "rev-vdW-DF2": -0.11, "RPBE": -0.1}, {"member": "Ti", "r²SCAN+rVV10": 0.56, "HSE06-D3(BJ)": 0.65, "rev-vdW-DF2": 0.58, "RPBE": 0.55}, {"member": "Zr", "r²SCAN+rVV10": 0.73, "HSE06-D3(BJ)": 0.85, "rev-vdW-DF2": 0.71, "RPBE": 0.57}], "agreement": {"margin": 0.03, "all methods but CCSD(T) on a cluster and RPBE and ωB97M-V on a cluster": {"on_each_member's_sign": {"agree": 4, "disagree": 0}, "on_each_pair's_order": {"agree": 6, "disagree": 0}}, "all methods": {"on_each_member's_sign": {"agree": 4, "disagree": 0}, "on_each_pair's_order": {"agree": 5, "disagree": 0, "too_close_to_tell": 1}}, "HSE06-D3(BJ) against r²SCAN+rVV10": {"on_each_member's_sign": {"agree": 4, "disagree": 0}, "on_each_pair's_order": {"agree": 6, "disagree": 0}, "mean_difference": 0.125, "mean_absolute_difference_as_percent_of_the_mean_size": 26.3, "mean_absolute_difference_in_changes_between_members_as_percent_of_their_mean_size": 6.9}, "rev-vdW-DF2 against r²SCAN+rVV10": {"on_each_member's_sign": {"agree": 4, "disagree": 0}, "on_each_pair's_order": {"agree": 6, "disagree": 0}, "mean_difference": 0.03, "mean_absolute_difference_as_percent_of_the_mean_size": 8.4, "mean_absolute_difference_in_changes_between_members_as_percent_of_their_mean_size": 11.0}, "RPBE against r²SCAN+rVV10": {"on_each_member's_sign": {"agree": 4, "disagree": 0}, "on_each_pair's_order": {"agree": 5, "disagree": 0, "too_close_to_tell": 1}, "mean_difference": -0.0025, "mean_absolute_difference_as_percent_of_the_mean_size": 17.4, "mean_absolute_difference_in_changes_between_members_as_percent_of_their_mean_size": 28.6}}}]}